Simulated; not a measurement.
{"formula": "RaPuF6", "space_group": "R-3m", "property": "magnetic ordering temperature, exchange couplings and magnons", "method": {"name": "r²SCAN+U (U = 1 eV on Pu) fit to collinear orders' energies, with a classical Monte Carlo", "program": "The DFT code and UppASD 6.0.2", "known_error": "Our tests had too few crystals with such spins to give its error."}, "notes": ["These values belong to the calculated collinear order, which may well not be the real one, and another order would have others.", "The couplings are from the energies of collinear orders, with the relaxed crystal held. 10 runs were made, in cells of up to 32 atoms. The k-meshes have 12 to 25 points.", "The remaining notes are on the crystal's structure and ground state.", "Nearly all the compounds of Ra from which the hull is built are copies of like elements' compounds, so a missing competing phase is likelier than usual.", "r²SCAN+U can choose the wrong magnetic order, or give one to a crystal that really has none."], "caution": "Some of these results are doubtful; see the notes after them.", "structure": {"cell": {"a": 6.722, "c": 17.395}, "sites": [["Ra", "3a", 0, 0, 0], ["Pu", "3b", 0, 0, 0.5], ["F", "18h", 0.1481, 0.8519, 0.5753]], "relaxed_in": "r²SCAN+U (U = 1 eV on Pu)", "starting_structure": "a guess, made by putting other elements into another crystal's structure, with its cell estimated from like compounds, by learned potentials and a fit to DFT's volumes"}, "values": {"curie_temperature_K": null}, "ground_state": {"method": "r²SCAN+U", "program": "dft", "energy_above_hull_meV_per_atom": 59, "magnetic_order": "ferromagnetic", "kind_of_order_is_decided_in_this_method": false}, "notes_on_the_results": {"notes": ["The fit is too poor for any of the figures below to be given as a value. Such a misfit comes from couplings of more than two spins, from orbitals that are filled differently in different orders, or from longer couplings than could be fitted.", "They are fitted to E = −Σ J e·e over pairs of unit vectors, so a positive J favours parallel spins. There are 2 couplings, out to 7.0 Å, which take in those of longer bonds. Of the couplings, 1 is too small to tell from none, and taken as none. The fit misses the energies by 0.01 meV per spin, where those energies span 0.03 meV per spin. The spins are Pu 4.0 μB, by the orders' net moments. Spin–orbit coupling is left out, and the functional describes the f moments of Pu badly, so what follows may be far from the truth.", "No coupling reaches 0.01 meV, so its spins are as good as free, and there are no values.", "The remaining notes are on the crystal's structure and ground state.", "The ground state's moments on plutonium are the spins alone, without the orbital moments that spin–orbit coupling brings. The real moments on plutonium, and their order, may be quite different, or they may vanish.", "The magnetic order is undecided, since the lowest states are too close to rank with confidence."]}, "run_times": {"this_property": ["r²SCAN+U single point, 6 runs (16 atoms, spin-polarised): from 62 s (25 k-points) to 98 s (24 k-points) on 4 vCPUs (Intel Xeon), summing to 8.0 min.", "r²SCAN+U single point, 4 runs (32 atoms, 12 k-points, spin-polarised): 43 to 92 s each on 16 vCPUs (Intel Xeon), summing to 4.4 min.", "Together these used 1.7 vCPU-hours."]}}